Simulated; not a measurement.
{"formula": "CaAl4", "space_group": "I4/mmm", "property": "pair of antisites", "of": {"defect": "Al and Ca on each other's sites", "charge": 0}, "method": {"name": "r²SCAN supercell, relaxed in a fixed cell", "program": "dft", "known_error": "It wasn't checked against measurement; in our tests larger cells changed it by up to 0.52 eV, and may change it by more where the two atoms aren't neighbours or leave their sites."}, "notes": ["Two nearby atoms of unlike elements, from among Al and Ca, were exchanged in a supercell of 50 atoms that repeats every 9.7 Å, and all atoms were relaxed in the fixed cell.", "An element's sites are numbered in the order in which the structure lists them."], "values": {"energy_to_exchange_two_nearby_atoms_eV": 2.79}, "structure": {"cell": {"a": 4.335, "c": 11.195}, "sites": [["Ca", "2a", 0, 0, 0], ["Al", "4d", 0, 0.5, 0.25], ["Al", "4e", 0, 0, 0.3862]], "relaxed_in": "r²SCAN", "starting_structure": "a calculated one from the Materials Project"}, "ground_state": {"method": "r²SCAN", "program": "dft", "energy_above_hull_meV_per_atom": 0, "magnetic_order": "none"}, "notes_on_the_results": {"notes": ["The cheapest pair that stays exchanged is Al1–Ca (5.60 Å), whose exchange takes 2.79 eV.", "The mean distance to the atoms that were nearest to each site goes from 2.65 to 3.16 Å with Ca on Al1's site (4 Al, which end at 3.04 to 3.37 Å) and from 3.43 to 3.46 Å with Al on Ca's site (16 Al, which end at 2.56 to 4.32 Å). Those atoms are each site's nearest before the swap, and needn't be so afterwards. The distances that shorten by 0.4 Å or more, to under 3.6 Å, are 1 Al–Al from 3.32 to 2.56 Å, 1 Al–Ca from 4.33 to 3.23 Å, 4 Al–Al from 3.32 to 2.74 Å, 1 Al–Ca from 4.61 to 3.36 Å, 1 Al–Ca from 4.33 to 3.36 Å, 1 Al–Al from 4.33 to 2.77 Å and 4 more, which may include new bonds. In all, 2 Al and 1 Ca move by 0.9 to 2.2 Å.", "A learned potential (PET-OMat) gave DFT its first guess, and found no other low minimum by pushing the atoms around this pair, leaving aside any in which it goes back. Al1–Ca (3.54 Å) and Al2–Ca (3.32 Å) don't count, since on relaxing one of the two atoms goes back to its own site. A further pair was relaxed only with that potential, which puts Al2–Ca (4.32 Å) higher, though it can misrank them."]}, "run_times": {"this_property": ["The learned potential PET-OMat, relaxations of a supercell with an antisite pair, 2 runs (50 atoms, 2 defect positions): 43 to 63 s each on 16 vCPUs (Intel Xeon).", "r²SCAN relaxation in a fixed cell, 4 runs (50 atoms, 18 k-points): from 38 s (5 steps) to 1.7 min (16 steps) on 16 vCPUs (AMD EPYC), summing to 4.3 min.", "r²SCAN single point, 3 runs: from 12 s (5 atoms, 1,440 k-points) to 2.5 min (50 atoms, 144 k-points) on 16 vCPUs (AMD EPYC), summing to 5.2 min.", "r²SCAN single point (5 atoms, 180 k-points): 8 s on 4 vCPUs (AMD EPYC).", "Together these used 3.0 vCPU-hours.", "Its runs, timed or not, include those on the perfect crystal."]}}